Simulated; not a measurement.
{"step": "CF3CO* → CF3* + CO*", "face": "Rh(111)", "about": "Part of a network of reactions for the thermal atomic layer deposition of Rh on itself. The slab was cut from the crystal at rev-vdW-DF2's lattice (a = 3.811 Å), and is 6.6 Å thick, with its lowest 50% of atoms held. In rev-vdW-DF2's tests of this slab with Cl, CO and an adatom, a finer k-mesh than the energies' moved an energy of adsorption by up to 0.01 eV (0.6%), a wider cell (where the site was the same) by 0.04 eV (2.1%), and more held layers by 0.06 eV (3.0%), where the percentages are of those energies' mean size. The clean slab has no moment in rev-vdW-DF2, but r²SCAN+rVV10 has a magnetic state that is 3 meV an atom lower, which isn't used.", "method": "Plane-wave PAW DFT in our DFT code. rev-vdW-DF2 made the structures and vibrations, from starts that learned potentials proposed, and r²SCAN+rVV10, optB88-vdW and RPBE are single points on those structures. optB88-vdW is close kin to rev-vdW-DF2, so their agreement shows little, and RPBE has no dispersion, so it binds large fragments too weakly. A star marks what is adsorbed. Each fragment is alone in its cell on a clean face, where a film that grows is crowded and rough. Energies are electronic, with no zero-point energy unless they say so. The slab is Rh64, with its lowest 32 atoms held, in a cell of 1.01 nm² by 22.5 Å, with a dipole correction. Its k-mesh is 2×2 shifted for structures and 3×3 shifted for energies, which are extrapolated from a Gaussian smearing of 0.2 eV. Each energy had a search for lower electronic states. rev-vdW-DF2's also tested for a magnet, and the other methods have spin only where it found one. Wavenumbers are with the slab held still, so by the reduced mass the stretch of a bond to one of its atoms is too low, by up to about half where that atom is much the lighter. Reactants and products are each at their lowest found, and apart, from runs that aren't among those timed here. Atoms count as bonded within 1.22 times the sum of their covalent radii plus 0.1 Å, and hollows of different stacking aren't told apart.", "search": "The learned potential PET-MAD began 18 scans and 40 guesses with the bonds half made, and refined the lowest, which it also tried at 24 other places. Another learned potential climbed from 32 copies of the lowest tops. DFT tried 4 of the lowest paths, and a lower one may exist. Moves between sites and conformers are taken to be faster than the step. One calculator jumped between all these structures, which is the likely cause of any warning on its trajectory's energy.", "known_errors": ["Against 15 barriers of small molecules on Ru, Rh, Ir and NiAl, derived from measurements (three are those of functionals that match molecular beams, one of them RPBE), the mean absolute error was 0.41 eV (46% of the mean size) in rev-vdW-DF2, 0.50 (55%) in r²SCAN+rVV10, 0.35 (39%) in optB88-vdW and 0.16 (18%) in RPBE. On average rev-vdW-DF2 put the 7 from the gas 0.56 eV (77%) too low, the 5 splittings on the surface 0.29 eV (31%) too low and the 3 recombinations 0.28 eV (22%) too high. In rev-vdW-DF2, 29 differences between them of over 0.2 eV (0.87 on average) were 58% off, and 86% had the right sign. So rev-vdW-DF2 missed our pass mark (0.2 eV and 25%, with differences under 50% off and 85% right in sign). RPBE met it. Trends between faces are barely tested. No measured case had a halogen, a precursor or a large ligand, or was on Mo or a silicide.", "A random 162 steps were searched again on PET-MAD alone, about three times as hard and from another seed. In rev-vdW-DF2 its top was over 0.1 eV lower (about 14% of a typical barrier) in 24, and that much higher in 11. Only 10 of the lower ones were converged saddles that lead to the products, and those were at most 0.5 eV lower.", "As a test of the program alone, VASP made r²SCAN+rVV10 single points on the same structures for 1099 steps of smaller fragments without spin. Its barriers differed from our DFT code's by a mean 0.004 eV (0.6% of their mean size), and by at most 0.03."], "outcome": "The top is a saddle that was converged on DFT's forces, with a negative curvature along its mode. DFT relaxations from its two sides gave the structures before and after it. Those could stop at 0.05 eV/Å, so either may be a shelf and no true minimum.", "top_above_the_reactants_eV": {"rev-vdW-DF2": 1.38, "r²SCAN+rVV10": 1.41, "optB88-vdW": 1.4, "RPBE": 1.37, "range": "0.04 eV, 3% of their mean size (0.03 eV without RPBE)"}, "reaction_energy_eV": {"rev-vdW-DF2": -0.88, "r²SCAN+rVV10": -0.92, "optB88-vdW": -0.89, "RPBE": -0.99, "range": "0.11 eV, 12% of their mean size (0.04 eV without RPBE)", "signs": "agree"}, "rates": {"about": "By transition-state theory, at kT/h over the highest in free energy of the top and the two sides, with no tunnelling, diffusion or count of equivalent paths. Where two fragments meet, a constant is per site, and is to be multiplied by both coverages. The adsorbate's atoms vibrate harmonically on a rigid slab, with imaginary modes and those under 50 cm⁻¹ raised to that, which understates the entropy of what is loosely bound.", "°C": [200, 300, 400], "forward": {"rev-vdW-DF2_zero_point_change_to_the_top_eV": -0.07, "rev-vdW-DF2_prefactor_over_the_top_at_300_°C_per_s": "1.8e+13", "log10_rate_constant_per_s": {"rev-vdW-DF2": [-0.8, 1.7, 3.5], "r²SCAN+rVV10": [-1.0, 1.5, 3.3], "optB88-vdW": [-0.9, 1.6, 3.4], "RPBE": [-0.7, 1.8, 3.6], "range": [0.3, 0.3, 0.3], "range_without_RPBE": [0.2, 0.2, 0.2]}}, "backward": {"rev-vdW-DF2_zero_point_change_to_the_top_eV": -0.01, "rev-vdW-DF2_prefactor_over_the_top_at_300_°C_per_s": "2.4e+12", "log10_rate_constant_per_s": {"rev-vdW-DF2": [-11.6, -7.4, -4.5], "r²SCAN+rVV10": [-12.4, -8.1, -5.0], "optB88-vdW": [-12.0, -7.7, -4.7], "RPBE": [-12.7, -8.3, -5.2], "range": [1.1, 0.9, 0.7], "range_without_RPBE": [0.8, 0.7, 0.5]}}}, "in_rev-vdW-DF2": {"apart": {"CF3CO*": "O to 1 Rh; C to 2 Rh", "CO*": "C to 3 Rh", "CF3*": "C to 1 Rh"}, "along_the_path": {"before": {"eV_against_the_top_on_the_structures_mesh": -1.36, "parting_C2–C3_Å": 1.54, "bonded": "O to 1 Rh; C to 2 Rh"}, "top": {"eV_against_the_top_on_the_structures_mesh": 0.0, "parting_C2–C3_Å": 2.02, "bonded": "O to 1 Rh; C to 3 Rh"}, "after": {"eV_against_the_top_on_the_structures_mesh": -1.83, "parting_C2–C3_Å": 2.78, "bonded": "C to 3 Rh; C to 1 Rh"}}, "at_the_top": {"bonds_to_the_slab_Å": {"O1–Rh(s)": [2.27], "C2–Rh(s)": [2.01, 2.04, 2.27]}, "own_bonds_Å": {"O1–C2": 1.24, "C3–F4": 1.34, "C3–F5": 1.35, "C3–F6": 1.36}, "bader_charge_e": -0.56, "bader_charges_e": {"O1": -1.03, "C2": 0.64, "C3": 1.72, "F4": -0.63, "F5": -0.61, "F6": -0.64}, "work_function_eV": {"clean": 5.43, "with_it": 5.74}, "d_band_centre_of_the_bonded_atoms_when_clean_eV": -1.77, "largest_move_of_a_slab_atom_Å": 0.16, "wavenumbers_cm-1": "370i 36 45 83 122 164 204 253 277 387 428 500 532 675 908 1029 1099 1452", "structure_Å": "O1 0.00 0.00 2.16; C2 -0.16 -1.01 1.47; C3 -1.24 -2.16 2.73; F4 -2.18 -1.37 3.25; F5 -0.23 -2.28 3.62; F6 -1.76 -3.41 2.59; Rh(s) -0.15 0.73 0.01; Rh(s) 1.21 -1.70 0.11; Rh(s) -1.53 -1.68 0.15"}}, "run_times": ["a search for a fragment's poses with the learned potential PET-MAD (70 atoms): 527 s on 16 vCPUs (AMD EPYC).", "a search for a step's saddles with the learned potential PET-MAD (70 atoms): 1,203 s on 16 vCPUs (AMD EPYC).", "rev-vdW-DF2 search for a saddle and its ends in our DFT code, with the learned potential PET-MAD choosing the steps, 2 runs (70 atoms): 375 to 668 s each on 16 vCPUs (AMD EPYC).", "rev-vdW-DF2 relaxation of a slab in our DFT code (64 atoms): 27 s on 16 vCPUs (AMD EPYC).", "rev-vdW-DF2 single point on a slab in our DFT code, with a search for lower electronic states, 3 runs (64 to 70 atoms): 21 to 352 s each on 16 vCPUs (AMD EPYC).", "r²SCAN+rVV10 single point on a slab in our DFT code, with a search for lower electronic states, 2 runs (64 to 70 atoms): 103 to 230 s each on 16 vCPUs (AMD EPYC, Intel Xeon).", "optB88-vdW single point on a slab in our DFT code, with a search for lower electronic states, 2 runs (64 to 70 atoms): 43 to 67 s each on 16 vCPUs (AMD EPYC).", "RPBE single point on a slab in our DFT code, with a search for lower electronic states, 2 runs (64 to 70 atoms): 26 to 50 s each on 16 vCPUs (AMD EPYC, Intel Xeon).", "searches for saddles and their ends with a learned potential, and not DFT (70 atoms): 16 s on one shared H100.", "rev-vdW-DF2 force constants of an adsorbate by finite differences in our DFT code (70 atoms): 1,295 s on 16 vCPUs (Intel Xeon)."]}